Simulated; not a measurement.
{"molecule": "AsMe2(OiPr)", "what": "The cross section and rate for the ionisation of isopropoxydimethylarsine by electrons, with its polarisability, in the gas", "formula": "C5H13AsO", "ligands": {"Me": "methyl", "OiPr": "isopropoxo"}, "about": "Each species is calculated as one molecule in vacuum, in its lowest form found. Molecules are chosen to fill series, and some have never been made.", "series": ["The ions of MMe2(OiPr), in the gas", "The ions of As(OiPr)X2, in the gas", "The ions of AsMe2X, in the gas"], "method": {"structure": "The lowest form found of the neutral, a singlet, from starts that the learned potential OrbMol-v2 proposed. It was relaxed in ωB97X-D3(BJ), in PySCF.", "cross_section": "The binary-encounter-Bethe (BEB) model of Kim and Rudd (Phys. Rev. A 50, 3954), a formula with no fitted constant, on the binding and kinetic energies of Hartree–Fock orbitals from PySCF 2.15.1. Those are in def2-TZVP. The level with the largest share (94%) of the orbital that ωB97X-D3(BJ)'s ion lacks is moved to ωB97M-V's vertical ionisation energy, as is any that lies above that, and the others keep Hartree–Fock's energies, which are often too deep. The rates depend strongly on those levels, so they're rougher than the peak. It's the total over all the ions that a collision gives, but leaves out excitation followed by autoionisation. Orbitals of like energies are listed together. Atoms beyond Ne have that basis uncontracted, and SBKJC core potentials, after Huo and Kim (Chem. Phys. Lett. 319, 576). Ionisation from those cores is left out.", "on_G₀W₀'s_levels": "The same sum, on ωB97X-D3(BJ)'s orbitals in that basis, with their binding energies from PySCF's G₀W₀ (density-fitted, by analytic continuation), and with no level moved. Each estimates a band of the photoelectron spectrum, without spin–orbit coupling, though beyond about 20 eV a real band often breaks up into satellites. Levels that DFT puts deeper than 40 eV only keep DFT's energies, and are marked so. A level's make-up is Löwdin's, in the free atoms' orbitals.", "dipole_and_polarisability": "ωB97M-V without its VV10 term, in PySCF, with all electrons in x2c-TZVPPall and diffuse functions. The polarisability is the electronic part alone, from the dipole in small static fields."}, "checks_against_measurements": ["On 13 measured peak cross sections of main-group molecules (etchants, CO2 and halides of Si, Ga, Ge and Sn), BEB on Hartree–Fock's levels is off by a mean of 1.54 Å² (20.6%), and it misses the limits that were set beforehand (20% in values, 50% in their differences, and 85% of those with the right sign). Its mean signed error is -9.8%, and its largest is 3.71 Å². Its differences between related molecules are 38% off, and 10 of the 11 that are clearly not zero have the right sign. On those 13, BEB on G₀W₀'s levels is off by 22.7%, and misses the limits too. On 7 more (alcohols, oxides of nitrogen and C2H2), which are too few to judge, the two are off by 12.5% and 20.6%, or 16.1% and 19.5% with a rough value for SiMe4.", "The rates, and the cross sections away from the peak, aren't checked.", "On 240 measured photoelectron bands up to 20 eV, of 50 small closed-shell molecules with no metal (matched in order), G₀W₀ is off by a mean of 0.24 eV (1.6%) and at most 1.0 eV, which passes the limit of 3% that was set beforehand. On 58 measured first bands of closed shells, many with heavy atoms, G₀W₀ is off by a mean of 0.15 eV (1.3%) and at most 0.5 eV, which passes the limit of 3% that was set beforehand. Radicals' aren't checked.", "On 16 measured polarisabilities (of hydrides, halides, three metallocenes and OsO4), ωB97M-V is off by a mean of 0.31 Å³ (3.6%), which passes the limit of 6% that was set beforehand, as do its trends. It had no case like this one, so this counts as unchecked."], "vertical_ionisation_energy_eV": {"ωB97M-V": 8.71, "PBE0-D3(BJ)": 8.56, "r²SCAN-D4": 8.48, "B2GP-PLYP-D3(BJ)": 8.67, "CCSD(T)": 8.79}, "Hartree–Fock_orbitals_[binding_eV,kinetic_eV,electrons]": [[9.2, 24.1, 2, "moved to the ionisation energy"], [11.0, 45.2, 2], [12.1, 40.6, 2], [12.4, 34.2, 2], [13.7, 33.5, 2], [13.8, 37.8, 2], [14.3, 37.9, 2], [14.5, 28.0, 2], [14.9, 27.1, 4], [15.5, 25.7, 4], [16.2, 31.8, 2], [16.6, 31.6, 2], [17.2, 29.7, 2], [20.0, 28.5, 2], [21.6, 37.7, 2], [25.3, 34.2, 4], [26.6, 30.4, 2], [28.2, 37.5, 2], [36.1, 66.2, 2], [305.5, 435.9, 10], [558.8, 794.5, 2]], "BEB_cross_section_Å²": {"10 eV": 0.285, "12 eV": 0.803, "15 eV": 2.22, "20 eV": 6.29, "30 eV": 12.5, "50 eV": 17.7, "70 eV": 18.8, "100 eV": 18.3, "200 eV": 14.5, "500 eV": 8.5, "1000 eV": 5.14}, "its_peak": {"eV": 74, "Å²": 18.8}, "BEB_rate_coefficient_for_Maxwellian_electrons_m³_per_s": {"kT = 2 eV": {"value": 4.7e-16, "with_the_methods'_highest_and_lowest_ionisation_energies": [4.6e-16, 5.3e-16]}, "kT = 3 eV": {"value": 3.6e-15, "with_the_methods'_highest_and_lowest_ionisation_energies": [3.5e-15, 3.8e-15]}, "kT = 5 eV": {"value": 2.3e-14, "with_the_methods'_highest_and_lowest_ionisation_energies": [2.3e-14, 2.4e-14]}, "kT = 10 eV": {"value": 1.2e-13, "with_the_methods'_highest_and_lowest_ionisation_energies": [1.2e-13, 1.3e-13]}}, "on_G₀W₀'s_levels": {"G₀W₀_levels_[binding_eV,kinetic_eV,electrons,make-up]": [[8.9, 28.2, 2, "49% As 4p"], [9.8, 53.1, 2, "56% O 2p, 28% C 2p"], [11.1, 41.8, 2, "38% C 2p, 29% O 2p"], [11.6, 31.6, 2, "59% C 2p"], [12.8, 34.0, 2, "52% C 2p, 32% H 1s"], [13.0, 38.3, 4, "43% C 2p, 26% H 1s"], [13.9, 27.5, 6, "59% C 2p, 36% H 1s"], [14.5, 26.3, 4, "59% C 2p, 34% H 1s"], [14.9, 31.3, 2, "56% C 2p"], [15.4, 30.6, 2, "56% C 2p, 21% H 1s"], [15.8, 29.2, 2, "53% C 2p"], [18.1, 30.4, 2, "35% C 2p, 20% H 1s"], [19.3, 37.2, 2, "24% C 2s, 24% H 1s"], [22.3, 35.1, 4, "50% C 2s, 35% H 1s"], [23.2, 32.5, 2, "45% C 2s, 28% H 1s"], [24.5, 36.6, 2, "50% C 2s, 21% H 1s"], [30.3, 65.3, 2, "61% O 2s"], [279.6, 435.5, 10, "99% C 1s", "DFT's"], [522.4, 793.8, 2, "100% O 1s", "DFT's"]], "BEB_cross_section_Å²": {"10 eV": 0.232, "12 eV": 0.931, "15 eV": 2.93, "20 eV": 7.76, "30 eV": 14.7, "50 eV": 20.1, "70 eV": 21.2, "100 eV": 20.5, "200 eV": 16.1, "500 eV": 9.35, "1000 eV": 5.64}, "its_peak": {"eV": 72, "Å²": 21.2}, "BEB_rate_coefficient_for_Maxwellian_electrons_m³_per_s": {"kT = 2 eV": 5.5e-16, "kT = 3 eV": 4.3e-15, "kT = 5 eV": 2.8e-14, "kT = 10 eV": 1.5e-13}, "agreement": "Its first level, at 8.90 eV, is 2% above ωB97M-V's vertical ionisation energy. Its peak is 13% above that on Hartree–Fock's levels, and its rate at kT = 3 eV is 21% above theirs."}, "in_ωB97M-V": {"dipole_moment_D": 0.62, "mean_polarisability_Å³": 15.2}, "atoms_in_ωB97X-D3(BJ)_Å": "As 0.000 0.000 0.000; C -1.691 -0.780 -0.561; H -1.992 -0.356 -1.529; H -2.462 -0.565 0.194; H -1.581 -1.869 -0.657; C -0.554 1.864 -0.164; H -1.307 2.092 0.607; H 0.312 2.525 -0.017; H -0.981 2.038 -1.162; C 2.559 -0.875 -3.013; C 2.193 -0.366 -1.626; C 2.933 0.919 -1.264; O 0.779 -0.157 -1.616; H 2.002 -1.796 -3.243; H 2.304 -0.119 -3.773; H 3.638 -1.089 -3.080; H 2.450 -1.144 -0.880; H 4.024 0.769 -1.302; H 2.663 1.721 -1.969; H 2.675 1.250 -0.245", "run_times": ["ωB97X-D3(BJ) relaxations of a neutral species, with its vibrations, and its single points in four functionals and with spin–orbit coupling, and its ions at that structure, its Hartree–Fock orbitals and its dipole in small fields, in PySCF (20 atoms): 741 s on 8 vCPUs (AMD EPYC).", "ωB97X-D3(BJ) single points of a neutral and its cation, with the neutral's Hartree–Fock orbitals and G0W0 levels, in PySCF (20 atoms): 163 s on 8 vCPUs (Intel Xeon)."]}